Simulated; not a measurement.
{"formula": "Zr6RuIn", "space_group": "R-3", "property": "Bader charges", "method": {"name": "r²SCAN, with Bader's analysis of the density", "program": "our DFT code", "known_error": "In our tests on over 100 crystals, our DFT code's and VASP's mean charges of an element differed by 0.01 e in the median, and by about 0.3 e at most, in perchlorates, where our DFT code's match a calculation with all the electrons."}, "notes": ["A Bader charge is not an oxidation state: in a salt it's usually smaller, and in an alloy it also counts how the atoms share the space.", "Our own script averages the atoms' charges, and gives any maximum of the density on a bond between two like atoms of a non-metal or metalloid to those atoms.", "Electrons between the atoms, as in an electride, count as an atom's unless the density has a maximum there."], "structure": {"cell": {"a": 8.211, "c": 8.889}, "sites": [["Zr", "18f", 0.0185, 0.2409, 0.2166], ["Ru", "3a", 0, 0, 0], ["In", "3b", 0, 0, 0.5]], "relaxed_in": "r²SCAN", "starting_structure": "a calculated one from the Alexandria database"}, "values": {"mean_charges_e": {"Zr": 0.65, "Ru": -2.52, "In": -1.41}, "mean_basin_volumes_Å3": {"Zr": 19.3, "Ru": 28.7, "In": 28.4}}, "ground_state": {"method": "r²SCAN", "program": "our DFT code", "energy_above_hull_meV_per_atom": 80, "magnetic_order": "none"}, "run_times": {"this_property": ["Our DFT code, r²SCAN single point with Bader charges (8 atoms, 540 k-points): 39 s on 4 vCPUs (AMD EPYC)."]}}